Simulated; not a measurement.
{"property": "formation energy and charge levels of a defect in a 2D semiconductor or insulator", "host": "monolayer WTe₂ (2H)", "formula": "WTe2", "defect": "Nb on a site of W beside a vacancy on a site of Te", "symbol": "Nb_W–v_Te", "series": ["Atoms on a site of W, beside a vacancy on a site of Te, in monolayer WTe₂, with what is put in changing", "Monolayers with Nb on the site of a cation beside a vacancy on the site of an anion, with the host changing"], "method": "Plane-wave PAW DFT in our DFT code, on a free-standing monolayer that repeats only in its plane, with no symmetry and no vibrations. r²SCAN+rVV10 made 94 rough relaxations in a cell of 36 sites at one k-point, from different sites, remade bonds, random moves and net spins, and from the lowest neutral shapes among 120 relaxations in a learned potential. The search had no starts from the learned potential PET-MAD. In 3,051 other cases its starts gave a neutral form over 0.1 eV (4% of a typical gap) below the other first starts' in 1.0%, and such a form of another defect in 2.4%. That test covered only neutral states. r²SCAN+rVV10 relaxed the lowest few at each charge in the main cell of 108 sites at Γ, and HSE06, which has no dispersion here, relaxed the lowest few of those, and each charge's shape at the next. r²SCAN+rVV10 also tried HSE06's lowest. rev-vdW-DF2 relaxed only r²SCAN+rVV10's lowest, or failing that HSE06's. Each of these three functionals has its own lattice, which is held. Forces were brought under 0.025 eV/Å. The charges from −2 to +2 were tried. The screened hybrid is a single point on HSE06's structure. It is r²SCAN with a share of exact exchange that follows the sheet's calculated screening, from 5% at short range to 100% at long range. Spin–orbit coupling is only in the values that name it, which are single points with any moment along the normal. Each listed charge's lowest state in the main cell was tested by our DFT code's search for lower electronic states. A charged cell is corrected to a lone defect by our own form of the dielectric-slab correction (after Komsa and others, Phys. Rev. X 4, 031044), with r²SCAN+rVV10's static polarisabilities and the far atoms' potentials.", "lab_check_and_known_error": "This kind missed its lab check for levels, sites and ionisation energies, and passed it for the type of doping. The levels were measured by tunnelling in Mo and W dichalcogenides on substrates, while these sheets are free, and are themselves uncertain by 0.1 to 0.35 eV. With spin–orbit shifts added, HSE06's one-electron levels missed 21 measured depths by 0.30 eV on average (14% of the gap, against a mark of 10%), mostly by being shallower, and ordered 87% of clearly different pairs rightly. Its charge transition levels missed 12 by 0.29 eV (15%), the screened hybrid's by 0.27 (14%), and both ordered only 55% rightly. HSE06 had the measured type of doping in 24 of 26 cases, and the site, shape or spin in 10 of 14, some of them measured on thicker crystals, and two hosts' ionisation energies missed by 3% on average. Before doubtful measurements were set aside those were 25 of 29, 10 of 15 and, for three hosts, 6%. No formation energy was checked against a measurement. In r²SCAN+rVV10, and mostly in Mo and W dichalcogenides, a cell about twice as large moved formation energies and levels by 0.02 eV on average (under 1% of the mean energy or gap), though a shallow carrier's can move by 0.2. In that functional VASP repeated 49 formation energies to 0.02 eV on average (0.7% of their mean size), and 99 levels to under 0.01 eV (0.3% of the gap). In 59 cases from across this kind, a search with three times the starts found an HSE06 state that was over 0.1 eV lower (4% of a typical gap) at 10 of 195 charges, by up to 0.85 eV, though at none in a Mo or W dichalcogenide.", "definitions": "A defect counts as named while its guests stay near their sites and no other atom leaves its own by most of a bond. Other defects of the same atoms, such as swaps, weren't searched in full. Charge transition levels are thermodynamic, between the lowest shapes and spins found at each charge, and include the weakly screened energy of charging a sheet in vacuum. Of the band gaps, only the screened hybrid's and G₀W₀'s have that energy too, so a level just beyond another method's edge (a negative depth) can be inside a free sheet's gap. The screened hybrid's depths can be a few tenths of an eV too large, as its gap is mostly wider than G₀W₀'s and lacks spin–orbit coupling. A substrate or a dielectric would narrow the gap, and make donors and acceptors shallower. A carrier spreads over the cell if its mean weight on the outer half of the atoms is over 60% of that on all. A charge that is only such a carrier isn't counted, and a method that doesn't hold a charge has no value for its levels. A defect that is positive at mid-gap acts as a donor, and one that is negative as an acceptor, while a neutral one may still be a deep trap. There two charges are given where a level lies within 0.1 eV, and a neutral defect's spread carrier counts as given up. The screening length is 2π times the in-plane polarisability. One-electron levels are Kohn–Sham eigenvalues above that method's valence band, aligned by the far atoms with no charge correction. They're among the ten bands on either side of the last filled one, less those that spread over the cell. Without spin or spin–orbit coupling each holds two electrons. HSE06's solid reservoirs have r²SCAN+rVV10's cells, which are scaled to its own minimum unless they hold layers, chains or molecules. In a limit that is rich in one of the host's elements, the monolayer sets the other's, and no further compound is considered. A method in which the monolayer is unstable against its elements has no such limits. Heights count from the bent sheet, and nearest atoms are in Å from the defect's middle, with z along the normal. Moments are Hirshfeld's. A small v is a vacancy.", "notes": ["This semiconducting 2H form of WTe₂ is metastable. In r²SCAN+rVV10 the 1T′ monolayer is 0.12 eV lower for each formula unit.", "In r²SCAN+rVV10 the level to the charge +2 lies well inside the valence band, and isn't listed.", "In r²SCAN+rVV10 the level to the charge -2 lies well inside the conduction band, and isn't listed."], "host_values": {"lattice_constants_Å": {"HSE06": [3.52], "r²SCAN+rVV10": [3.538], "rev-vdW-DF2": [3.541]}, "bonds_in_HSE06_Å": {"W–Te": [2.71]}, "band_gap_eV": {"HSE06": 1.53, "screened hybrid": 1.9, "r²SCAN+rVV10": 1.18, "rev-vdW-DF2": 1.1, "r²SCAN+rVV10 with spin–orbit coupling": 0.86, "G₀W₀ from r²SCAN, on HSE06's structure": 1.71}, "valence_band_from_the_vacuum_eV": {"HSE06": -5.0, "screened hybrid": -5.2, "r²SCAN+rVV10": -4.88, "rev-vdW-DF2": -4.9, "r²SCAN+rVV10 with spin–orbit coupling": -4.59}, "static_screening_length_in_r²SCAN+rVV10_Å": 61.4, "carriers_trapped_by_the_perfect_sheet": {"about": "In the same cells and methods, the sheet with no defect was searched for a pair of holes or of electrons that traps itself, from joined atoms and broken bonds, and in HSE06 for a single carrier, from a few distortions. A positive depth means that they are lower trapped than in the band, and a negative one that the state is metastable. No barrier to trapping was calculated, and none of this was checked against a measurement.", "states": [{"carriers": "an electron", "structure_in_HSE06": "No bond is made or broken. The largest moment is 0.49 μB, on W.", "transition": "(0/-1)", "below_the_conduction_band_eV": {"HSE06": -0.28, "screened hybrid": -0.08}}]}, "formation_energy_eV_per_formula_unit": {"HSE06": -0.39, "r²SCAN+rVV10": 0.01, "rev-vdW-DF2": 0.06}}, "formation_energy_when_neutral_eV": {"from bcc Nb, bcc W and solid Te (P3_121)": {"HSE06": 1.22, "r²SCAN+rVV10": 1.14, "rev-vdW-DF2": 1.19}, "on the two limits": "They are lower bounds, since a guest's own compounds with the host's elements may form first, which can raise them by several eV.", "W-rich, with Nb from bcc Nb": {"HSE06": 1.03}, "Te-rich, with Nb from bcc Nb": {"HSE06": 0.83}}, "energy_to_part_it_into_its_two_neutral_defects_eV": {"HSE06": 0.14, "r²SCAN+rVV10": 0.1, "rev-vdW-DF2": 0.05}, "charge_with_the_Fermi_level_at_mid_gap": {"HSE06": "-1", "screened hybrid": "-1", "r²SCAN+rVV10": "-1", "rev-vdW-DF2": "-1"}, "charges_stable_within_the_gap": {"HSE06": [0, -1], "screened hybrid": [0, -1]}, "charge_transition_levels": [{"transition": "(+1/0)", "caution": "Some of these results are doubtful; see the notes after them.", "from_the_vacuum_eV": {"HSE06": -5.12, "screened hybrid": -5.28, "r²SCAN+rVV10": -5.15, "rev-vdW-DF2": -5.3, "r²SCAN+rVV10 with spin–orbit coupling": -5.14}, "above_the_valence_band_eV": {"HSE06": -0.12, "screened hybrid": -0.08, "r²SCAN+rVV10": -0.28, "rev-vdW-DF2": -0.41, "r²SCAN+rVV10 with spin–orbit coupling": -0.55}, "below_the_conduction_band_eV": {"HSE06": 1.65, "screened hybrid": 1.98, "r²SCAN+rVV10": 1.45, "rev-vdW-DF2": 1.5, "r²SCAN+rVV10 with spin–orbit coupling": 1.41}, "notes_on_the_results": {"caution": ["In r²SCAN+rVV10 with spin–orbit coupling a carrier spreads over the cell, unlike in HSE06."]}}, {"transition": "(0/-1)", "caution": "Some of these results are doubtful; see the notes after them.", "from_the_vacuum_eV": {"HSE06": -4.51, "screened hybrid": -4.48, "r²SCAN+rVV10": -4.49, "rev-vdW-DF2": -4.54, "r²SCAN+rVV10 with spin–orbit coupling": -4.32}, "above_the_valence_band_eV": {"HSE06": 0.49, "screened hybrid": 0.72, "r²SCAN+rVV10": 0.39, "rev-vdW-DF2": 0.36, "r²SCAN+rVV10 with spin–orbit coupling": 0.27}, "below_the_conduction_band_eV": {"HSE06": 1.04, "screened hybrid": 1.18, "r²SCAN+rVV10": 0.78, "rev-vdW-DF2": 0.74, "r²SCAN+rVV10 with spin–orbit coupling": 0.59}, "notes_on_the_results": {"caution": ["In r²SCAN+rVV10 with spin–orbit coupling a carrier spreads over the cell, unlike in HSE06."]}}], "agreement_of_the_methods": "HSE06, r²SCAN+rVV10 and rev-vdW-DF2 agree on the sign of the formation energy from the elements, and span 0.08 eV, or 7% of the largest. HSE06, screened hybrid, r²SCAN+rVV10 and rev-vdW-DF2 agree on its charge at mid-gap. From the vacuum, the 4 functionals' (+1/0) levels span 0.18 eV, or 12% of HSE06's gap. From the vacuum, the 4 functionals' (0/-1) levels span 0.06 eV, or 4% of HSE06's gap.", "states": [{"charge": 1, "method": "HSE06", "net_spin_μB": 0, "structure": "One Te lies 1.22 Å sideways from a site of W, with 2 W at 2.56 and 2.79 Å and 1 Nb at 2.60 Å. From it, that site's other neighbours are 4 Te at 3.52 Å. One W lies in the sheet's middle plane, in a hollow, with 2 W at 2.65 Å and 7 Te at 2.73 (×4), 2.79 and 2.90 (×2) Å. One Nb lies 0.27 Å sideways from a site of W, with 5 Te at 2.60, 2.67 (×2) and 2.85 (×2) Å and 5 W at 3.17, 3.23, 3.40, 3.69 and 3.91 Å. A site of Te is empty. A site of Te is empty.", "Bader_charges_e": ["Te -0.52", "W +0.69", "Nb +1.15"], "one_electron_levels_in_the_gap_eV": {"HSE06": ["0.92: empty, 67% on W, 30% on Te", "1.08: empty, 62% on W, 34% on Te", "1.53: empty, 67% on W, 33% on Te"], "r²SCAN+rVV10 with spin–orbit coupling": ["0.39 (×2): empty", "0.54 (×2): empty"]}, "charge_correction_eV": 0.65, "nearest_atoms": ["Te 0.19 0.21 0.00", "W -2.23 1.61 0.00", "Nb 1.16 -2.21 0.00", "W 2.72 0.55 0.00", "W -2.54 4.23 0.00", "W -4.66 0.55 0.00", "Te -0.83 -3.23 1.76", "Te -0.83 -3.23 -1.76", "Te 2.71 -3.26 1.90", "Te 2.71 -3.26 -1.90", "Te -0.82 3.06 1.81", "Te -0.82 3.06 -1.82", "Te -2.78 -0.36 1.81", "Te -2.78 -0.36 -1.81", "Te -4.27 2.77 1.70", "Te -4.27 2.77 -1.70", "W 4.39 -2.20 0.00", "W 2.65 -5.26 0.00", "Te 2.62 2.76 1.71", "Te 2.62 2.76 -1.71", "Te 4.39 -0.24 1.88", "Te 4.39 -0.24 -1.88", "W -0.83 -5.32 0.00", "W -2.75 -2.39 0.00", "W 0.93 4.07 0.00"], "next_states_found": [{"higher_by_eV": {"HSE06": 0.36}, "net_spin_μB": 2, "structure": "One Te lies 1.31 Å sideways from a site of W, with 2 W at 2.58 and 2.85 Å and 1 Nb at 2.64 Å. From it, that site's other neighbours are 4 Te at 3.58 Å. One W lies in the sheet's middle plane, in a hollow, with 2 W at 2.65 Å and 7 Te at 2.71 (×2), 2.73 (×2), 2.85 and 2.91 (×2) Å. One Nb lies 0.29 Å sideways from a site of W, with 5 Te at 2.64, 2.66 (×2) and 2.83 (×2) Å and 4 W at 3.21, 3.29, 3.31 and 3.60 Å. A site of Te is empty. A site of Te is empty. Of the host's atoms, these have drawn together: W–W from 3.52 to 3.14 Å."}]}, {"charge": 0, "method": "HSE06", "net_spin_μB": 1, "structure": "One Nb lies 0.32 Å sideways from a site of W, with 5 Te at 2.73 and 2.79 (×4) Å and 6 W at 3.08 (×2), 3.53 (×2) and 3.85 (×2) Å. A site of Te is empty, and around it W–W is 3.07 Å, against 3.52 Å in the perfect sheet. The two sites are 2.71 Å apart. Of the host's atoms, these have drawn together: W–W from 3.52 to 3.07 Å.", "largest_moments_μB": ["W 0.32", "W 0.32", "Nb 0.09"], "Bader_charges_e": ["Nb +1.12"], "one_electron_levels_in_the_gap_eV": {"HSE06": ["1.39: up, empty, 71% on W, 24% on Te, 5% on Nb", "0.47: down, empty, 59% on W, 32% on Te, 10% on Nb"], "r²SCAN+rVV10 with spin–orbit coupling": []}, "nearest_atoms": ["Nb 0.00 -0.86 -0.09", "Te 1.73 -2.11 1.72", "Te -1.73 -2.11 1.73", "W -1.54 1.80 -0.18", "W 1.54 1.81 -0.18", "Te 1.74 -2.19 -1.82", "Te -1.74 -2.19 -1.82", "Te 0.00 0.88 -2.20", "Te 3.34 0.89 1.69", "Te -3.34 0.89 1.69", "Te -1.68 3.80 1.68", "Te 1.68 3.80 1.68", "W 3.51 -1.15 -0.07", "W -3.51 -1.15 -0.06", "W 1.81 -4.25 -0.01", "W -1.81 -4.25 -0.01"], "next_states_found": [{"higher_by_eV": {"HSE06": 0.45}, "net_spin_μB": 1, "structure": "One Te lies 1.23 Å sideways from a site of W, with 2 W at 2.56 and 2.79 Å and 1 Nb at 2.60 Å. From it, that site's other neighbours are 4 Te at 3.54 Å. One W lies in the sheet's middle plane, in a hollow, with 2 W at 2.65 Å and 7 Te at 2.71 (×2), 2.73 (×2), 2.79 and 2.90 (×2) Å. One Nb lies 0.31 Å sideways from a site of W, with 5 Te at 2.60, 2.67 (×2) and 2.86 (×2) Å and 4 W at 3.05, 3.24, 3.42 and 3.73 Å. A site of Te is empty. A site of Te is empty. Of the host's atoms, these have drawn together: W–W from 3.52 to 3.15 Å."}]}, {"charge": -1, "method": "HSE06", "net_spin_μB": 0, "structure": "One Nb lies 0.05 Å along the normal and 0.23 Å sideways from a site of W, with 5 Te at 2.74, 2.76 (×2) and 2.79 (×2) Å and 6 W at 3.15 (×2), 3.51 (×2) and 3.72 (×2) Å. A site of Te is empty, and around it W–W is 3.06 Å, against 3.52 Å in the perfect sheet. The two sites are 2.71 Å apart. Of the host's atoms, these have drawn together: W–W from 3.52 to 3.06 Å.", "Bader_charges_e": ["Nb +1.12"], "one_electron_levels_in_the_gap_eV": {"HSE06": [], "r²SCAN+rVV10 with spin–orbit coupling": []}, "charge_correction_eV": 0.67, "nearest_atoms": ["Nb 0.00 -0.90 -0.14", "Te 1.71 -2.07 1.72", "Te -1.71 -2.07 1.72", "W -1.53 1.85 -0.17", "W 1.53 1.85 -0.17", "Te 0.00 0.92 -2.18", "Te 1.74 -2.16 -1.87", "Te -1.74 -2.16 -1.87", "Te 3.34 0.92 1.67", "Te -3.34 0.92 1.67", "Te -1.68 3.84 1.69", "Te 1.68 3.84 1.69", "W -3.50 -1.13 -0.08", "W 3.50 -1.13 -0.08", "W -1.74 -4.18 -0.03", "W 1.74 -4.18 -0.03"]}], "lowest_neutral_shapes_of_the_search": [{"method": "r²SCAN+rVV10, roughly, in the small cell", "above_the_lowest_eV": 0.0, "net_spin_μB": 1, "structure": "One Nb lies 0.36 Å sideways from a site of W, with 5 Te at 2.74, 2.81 (×2) and 2.83 (×2) Å and 5 W at 3.06 (×2), 3.54, 3.57 and 3.87 Å. A site of Te is empty, and around it W–W is 3.09 Å, against 3.54 Å in the perfect sheet. The two sites are 2.72 Å apart. Of the host's atoms, these have drawn together: W–W from 3.54 to 3.09 Å."}, {"method": "r²SCAN+rVV10, roughly, in the small cell", "above_the_lowest_eV": 0.31, "net_spin_μB": 1, "structure": "One Te lies 1.27 Å sideways from a site of W, with 2 W at 2.60 and 2.84 Å and 1 Nb at 2.61 Å. From it, that site's other neighbours are 4 Te at 3.52 (×2) and 3.59 (×2) Å. One W lies in the sheet's middle plane, in a hollow, with 2 W at 2.67 Å and 7 Te at 2.73 (×4), 2.84 and 2.89 (×2) Å. One Nb lies 0.44 Å sideways from a site of W, with 5 Te at 2.61, 2.69 (×2) and 2.87 (×2) Å and 4 W at 3.02, 3.24, 3.48 and 3.78 Å. A site of Te is empty. A site of Te is empty."}, {"method": "r²SCAN+rVV10, roughly, in the small cell", "above_the_lowest_eV": 0.39, "net_spin_μB": 1, "structure": "One Te lies 1.79 Å inwards and 0.08 Å sideways from a site of Te, with 2 W at 2.57 and 2.61 Å and 1 Nb at 2.72 Å. One Nb lies 0.70 Å sideways from a site of W, with 5 Te at 2.72 Å and 4 W at 3.00, 3.04, 3.46 and 3.49 Å. A site of Te is empty, and around it W–W is 4.47 Å, against 3.54 Å in the perfect sheet. Of the host's atoms, these have drawn together: Te–Te from 3.60 to 3.15 Å, W–W from 3.54 to 3.05 Å, W–W from 3.54 to 3.10 Å and W–W from 3.54 to 3.18 Å (×2)."}, {"method": "r²SCAN+rVV10, roughly, in the small cell", "above_the_lowest_eV": 0.41, "net_spin_μB": 1, "structure": "One Te lies 0.06 Å from the sheet's middle plane, with 2 W at 2.59 and 2.91 Å and 1 Nb at 2.68 Å. One W lies in the sheet's middle plane, in a hollow, with 2 W at 2.67 Å and 7 Te at 2.71 (×2), 2.72 (×2), 2.91 and 2.96 (×2) Å. One Nb lies 0.27 Å sideways from a site of W, with 5 Te at 2.68, 2.73 (×2) and 2.75 (×2) Å and 5 W at 3.32, 3.38, 3.49, 3.55 and 3.91 Å. A site of Te is empty. A site of Te is empty. A site of W is empty, and around it Te–Te is 3.65, 3.70, 3.86 and 3.90 Å, against 3.54 and 3.60 Å in the perfect sheet. Of the host's atoms, these have drawn together: W–W from 3.54 to 3.15 Å."}], "run_times": ["r²SCAN+rVV10 single point in our DFT code (36 atoms): 15 s on 4 vCPUs (AMD EPYC).", "r²SCAN+rVV10 rough relaxations of the search, up to eight in turn, in our DFT code, 21 runs (35 atoms): 50 to 2,728 s each on 4 vCPUs (AMD EPYC 9755).", "relaxations with a learned potential, and not DFT (35 atoms): 4 s on one shared H100.", "r²SCAN+rVV10 single point in our DFT code, 5 runs (107 to 108 atoms): 45 to 202 s each on 16 vCPUs (AMD EPYC, AMD EPYC 9755).", "r²SCAN+rVV10 relaxation in our DFT code, 12 runs (107 atoms): 166 to 622 s each on 16 vCPUs (AMD EPYC 9755, Intel Xeon 6975P-C).", "HSE06 single point in our DFT code (108 atoms): 13 s on one H100.", "HSE06 relaxation in our DFT code, 6 runs (107 atoms): 13 to 25 s each on one H100.", "HSE06 search for a lower electronic state in our DFT code, 3 runs (107 atoms): 45 to 74 s each on one H100.", "r²SCAN+rVV10 search for a lower electronic state in our DFT code, 3 runs (107 atoms): 593 to 1,179 s each on 16 vCPUs (AMD EPYC 9755).", "screened hybrid single point in our DFT code (108 atoms): 33 s on one H200.", "screened hybrid single point with a search for a lower electronic state in our DFT code, 3 runs (107 atoms): 55 to 121 s each on one H100.", "rev-vdW-DF2 single point in our DFT code (108 atoms): 26 s on 16 vCPUs (AMD EPYC).", "rev-vdW-DF2 relaxation with a search for a lower electronic state in our DFT code, 3 runs (107 atoms): 119 to 438 s each on 16 vCPUs (AMD EPYC 9755).", "r²SCAN+rVV10 spin–orbit single point in our DFT code (108 atoms): 17 s on one H200.", "r²SCAN+rVV10 spin–orbit single point with a search for a lower electronic state in our DFT code, 3 runs (107 atoms): 24 to 57 s each on one H100."]}